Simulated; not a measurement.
{"formula": "La2Zn2SbAsO2", "space_group": "P4mm", "property": "lattice thermal conductivity", "of": {"temperature_K": 600}, "method": {"name": "the phonons' Boltzmann equation with three-phonon, four-phonon and isotope scattering, and wave-like tunnelling between branches, on forces from r²SCAN", "program": "The DFT code, phono3py 4.13 and FourPhonon 1.3, with our own scripts for the force constants", "known_error": "In our test of r²SCAN near 300 K on 7 crystals with such strongly damped phonons, it was typically a factor of 1.4 from the measured value, and mostly too low."}, "notes": ["Sb and As are ordered here on sites with like surroundings, over which a real sample may mix them at random. The conductivity is the ordered model's. Scattering by disorder is left out, so the disordered alloy's may be several times lower, above all where it mixes unlike masses.", "The conductivity is a mean over directions, for the perfect lattice as it is at 0 K, whether or not that survives to this temperature.", "The force constants were fitted to the forces in 140 randomly displaced supercells, with Born charges found by perturbation theory with r²SCAN.", "The strongest bonds set the cubic forces' share, which says little of a loosely held atom.", "The carriers' medians are weighted by the heat that each mode carries, and that of the free path needn't be the product of the other two. These medians follow whichever modes still carry the heat, so more scattering can raise them.", "The carriers' speed along a direction is only its part that way, and the figures that name no direction are of the mean.", "Branches are counted from the lowest at each wavevector.", "The phonons' mesh has 1,183 wavevectors, and a listed mode's share of the heat is that of all its equivalent wavevectors together. The modes nearest Γ also stand for the longer waves that the mesh misses, so their shares, and those of the lowest frequencies, depend on the mesh.", "Tunnelling between branches is in the conductivity, and is left out of the shares of the heat and of the medians.", "An element's sites are numbered in the order in which the structure lists them.", "Wavevectors q are in the reciprocal axes of the conventional cell.", "The values leave out spin–orbit coupling.", "The remaining notes are on the crystal's structure and ground state.", "The ground state's two gaps alone don't show whether spin–orbit coupling has inverted the bands.", "With spin–orbit coupling a gap in r²SCAN is usually too narrow, unless the bands are inverted, so it needn't be nearer the real one than the gap without."], "caution": "Some of these results are doubtful; see the notes after them.", "structure": {"cell": {"a": 4.158, "c": 9.367}, "sites": [["La", "1a", 0, 0, 0], ["La", "1b", 0.5, 0.5, 0.2537], ["Zn", "2c", 0.5, 0, 0.6485], ["Sb", "1a", 0, 0, 0.4647], ["As", "1b", 0.5, 0.5, 0.8113], ["O", "2c", 0.5, 0, 0.1279]], "relaxed_in": "r²SCAN", "starting_structure": "a calculated one from the Open Quantum Materials Database"}, "values": {"conductivity_W_per_m_K": 2.2, "conductivity_by_axis_W_per_m_K": {"a": 2.7, "b": 2.7, "c": 1.1}, "isotopically_pure_conductivity_W_per_m_K": 2.2, "conductivity_in_100_nm_grains_W_per_m_K": 1.7, "conductivity_by_axis_within_one_100_nm_grain_W_per_m_K": {"a": 2.2, "b": 2.2, "c": 0.74}, "frequency_below_which_heat_is_carried_in_100_nm_grains_cm-1": {"50%": 63, "90%": 338}, "percent_of_heat_by_the_lowest_three_branches_in_100_nm_grains": 52, "lattice_thermal_diffusivity_mm2_per_s": 1.1, "isochoric_heat_capacity_MJ_per_m3_K": 2.0, "heat_carriers": {"median_free_path_nm": 9.4, "median_speed_km_per_s": 2.2, "median_lifetime_ps": 4.7, "percent_of_heat_capacity_that_carries_half_the_heat": 1.8}, "heat_carriers_along_the_best_direction": {"median_speed_km_per_s": 1.9, "median_lifetime_ps": 4.0, "percent_of_heat_capacity_that_carries_half_the_heat": 1.6}, "heat_carriers_along_the_worst_direction": {"median_speed_km_per_s": 1.6, "median_lifetime_ps": 15, "percent_of_heat_capacity_that_carries_half_the_heat": 0.17}, "frequency_below_which_heat_is_carried_cm-1": {"50%": 51, "90%": 327}, "percent_of_heat_by_frequency_cm-1": {"0 to 50": 49, "50 to 100": 30, "100 to 150": 3, "150 to 200": 2, "200 to 250": 0, "250 to 300": 2, "300 to 350": 7, "350 to 400": 3, "over 400": 3}, "percent_of_heat_by_branch": {"1": 15, "2": 20, "3": 27, "4": 5, "5": 6, "6": 3, "7 to 24": 24}, "modes_that_carry_the_most_heat": [{"branch": 3, "at": "q = (1/13, 0, 0)", "equivalent_wavevectors": 4, "frequency_cm-1": 30, "speed_km_per_s": 4.7, "lifetime_ps": 37, "percent_of_heat": 7.2}, {"branch": 3, "at": "q = (0, 0, 1/7)", "equivalent_wavevectors": 2, "frequency_cm-1": 19, "speed_km_per_s": 3.7, "lifetime_ps": 78, "percent_of_heat": 3.6}, {"branch": 3, "at": "q = (1/13, 0, 1/7)", "equivalent_wavevectors": 8, "frequency_cm-1": 34, "speed_km_per_s": 4.3, "lifetime_ps": 13, "percent_of_heat": 3.4}, {"branch": 2, "at": "q = (1/13, 0, 1/7)", "equivalent_wavevectors": 8, "frequency_cm-1": 18, "speed_km_per_s": 2.2, "lifetime_ps": 45, "percent_of_heat": 2.9}, {"branch": 2, "at": "q = (1/13, 1/13, 0)", "equivalent_wavevectors": 4, "frequency_cm-1": 26, "speed_km_per_s": 2.8, "lifetime_ps": 35, "percent_of_heat": 2.0}, {"branch": 2, "at": "q = (1/13, 0, 0)", "equivalent_wavevectors": 4, "frequency_cm-1": 15, "speed_km_per_s": 2.3, "lifetime_ps": 42, "percent_of_heat": 1.9}, {"branch": 2, "at": "q = (1/13, 1/13, 1/7)", "equivalent_wavevectors": 8, "frequency_cm-1": 28, "speed_km_per_s": 2.7, "lifetime_ps": 18, "percent_of_heat": 1.7}, {"branch": 1, "at": "q = (1/13, 0, 1/7)", "equivalent_wavevectors": 8, "frequency_cm-1": 18, "speed_km_per_s": 2.2, "lifetime_ps": 24, "percent_of_heat": 1.6}], "heat_capacity_weighted_anharmonic_linewidth_percent_of_frequency": 5.5, "cubic_forces_at_classical_thermal_displacements_percent_of_harmonic": 26, "four_phonon_percent_of_heat_carrying_phonons_scattering": 14, "tunnelling_percent_of_conductivity": 9}, "ground_state": {"method": "r²SCAN", "program": "dft", "energy_above_hull_meV_per_atom": 7, "magnetic_order": "none"}, "notes_on_the_results": {"notes": ["The conductivity would be 16% higher without four-phonon scattering, and 2% lower in the relaxation-time approximation.", "Our own correction for the longest sound waves, which phono3py's mesh samples poorly, gives 10% of the conductivity.", "The grains' walls are taken to scatter every phonon. The conductivity in grains includes 0.20 W/(m K) of tunnelling, which was calculated again with the walls' scattering added to the modes' widths. The values by axis within one grain include tunnelling.", "Tunnelling isn't calculated again for the mean values without four-phonon scattering and with one isotope of each element, but is held at 0.20 W/(m K).", "By the fitted force constants, the lowest optical mode at Γ is 58 cm⁻¹, moving the atoms mostly perpendicular to c, with 45% of its kinetic energy on La (24% on La1 and 21% on La2), 33% on Zn and 11% on As; and the lowest mode of the waves that double the cell, at Z, is 27 cm⁻¹, moving the atoms mostly perpendicular to c, with 74% of its kinetic energy on La (37% on La2 and 37% on La1) and 14% on Sb. Under 40 cm⁻¹ the fit can be off by tens of cm⁻¹, and can hide a weak instability. A mode can be low because its atoms are heavy, so these shares needn't show which atom is held most loosely.", "At 600 K its phonons are strongly damped. Heat then also shifts their frequencies, which is left out, and can change the value by a third or more.", "A separate calculation of its harmonic spectrum, by frozen waves, found no imaginary mode at its own wavevectors.", "The remaining notes are on the crystal's structure and ground state.", "In r²SCAN, a gap as narrow as this crystal's is often half the real one, or less."]}, "run_times": {"this_property": ["Drawing of randomly displaced supercells: 1 s on 4 vCPUs (AMD EPYC).", "r²SCAN single point, 144 runs: from 11 s (24 atoms, 36 k-points) to 66 s (40 atoms, 3×3×3 k-mesh) on 16 vCPUs, summing to 59 min.", "r²SCAN DFPT permittivity and Born charges with their ground state (8 atoms, 256 k-points, further k-points of its own for the field's response): 57 s on 16 vCPUs (AMD EPYC).", "phono3py and FourPhonon, phonon Boltzmann transport with three-phonon scattering and randomly sampled four-phonon processes, after a fit of force constants to given forces (8 atoms, 1,183 three-phonon q-points): 2.2 min on 16 vCPUs (Intel Xeon).", "Together these used 17 vCPU-hours."]}}